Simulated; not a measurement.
{"formula": "Li2AmBr6", "space_group": "P-31m", "property": "effective masses", "method": {"name": "r²SCAN+rVV10 without spin–orbit coupling or phonons, as the bare bands' conductivity masses, averaged over each edge's carriers at 300 K", "program": "The DFT code and BoltzTraP2 26.3.1", "known_error": "We have no test on magnets or on bands as narrow as its electrons', whose masses depend strongly on the functional, and whose real carriers often hop as small polarons."}, "notes": ["A carrier's mass is the harmonic mean over directions.", "The distance to the next band is the least at one k-point, among the states within 0.1 eV of the edge.", "The masses are averaged over magnetic domains.", "The moments are held in their order, which a real crystal may have lost at 300 K. Another order, even of nearly the same energy, can halve or double a heavy mass.", "In reality an actinide's 5f bands are much changed by spin–orbit coupling and by correlation, which are left out, so the figures for any edge that is made of them are only a rough guide.", "The remaining notes are on the crystal's structure and ground state.", "Nearly all the compounds of Am from which the hull is built are copies of like elements' compounds, so a missing competing phase is likelier than usual.", "A partly filled 5f shell has several states in r²SCAN, and a calculation can end in one that is up to 0.1 eV per atom above the lowest, with another gap and another ranking of the magnetic orders. In our tests against measurement, r²SCAN bound trivalent americium too weakly, by about 0.8 eV for each Am atom, and tetravalent by 0.4. So it can make americium divalent where it really isn't.", "r²SCAN puts the filled 5f levels of americium too high and the empty ones too low, so the real gap may be much wider than r²SCAN's, as it was by 1.5 to 2 eV in our tests of three dioxides.", "r²SCAN+rVV10 can choose the wrong magnetic order, or give one to a crystal that really has none."], "caution": "Some of these results are doubtful; see the notes after them.", "structure": {"cell": {"a": 6.853, "c": 6.185}, "sites": [["Li", "2c", "1/3", "2/3", 0], ["Am", "1a", 0, 0, 0], ["Br", "6k", 0.3379, 0, 0.2454]], "relaxed_in": "r²SCAN+rVV10", "starting_structure": "a calculated one, made by putting other elements into a structure from the Materials Project or the Crystallography Open Database, with its cell estimated from like compounds, by learned potentials and a fit to DFT's volumes"}, "values": {"electron_mass_mₑ": 6.0, "electron_masses_by_direction_mₑ": {"in the ab plane": 7.6, "along c": 4.2}, "electron_density_of_states_mass_mₑ": 8.7, "effective_density_of_conduction_states_at_300_K_per_cm3": 6.4e+20, "distance_to_the_next_conduction_band_of_its_spin_eV": 0.0, "hole_mass_mₑ": 2.0, "hole_masses_by_direction_mₑ": {"in the ab plane": 1.5, "along c": 5.8}, "hole_density_of_states_mass_mₑ": 3.7, "effective_density_of_valence_states_at_300_K_per_cm3": 1.8e+20, "distance_to_the_next_valence_band_of_its_spin_eV": 0.28}, "ground_state": {"method": "r²SCAN+rVV10", "program": "dft", "energy_above_hull_meV_per_atom": 44, "magnetic_order": "antiferromagnetic"}, "notes_on_the_results": {"notes": ["The gap of these bands, 0.34 eV, is well under HSE06's, 1.09, so their edges may be other states than the real ones, or have other shapes.", "The magnetic cell is twice as large as the crystal's primitive cell. That folds the bands, so the next band can be the same one, brought from another wavevector.", "The remaining notes are on the crystal's structure and ground state.", "The ground state's moments on americium are the spins alone, without the orbital moments that spin–orbit coupling brings. The real moments on americium, and their order, may be quite different, or they may vanish.", "In its magnetic order, a distortion strains the crystal by up to 1.8% and shifts atoms by up to 0.03 Å, which is averaged out in the structure that is given."]}, "run_times": {"this_property": ["r²SCAN+rVV10 single point with band energies, 5 runs (18 atoms, 72 k-points, spin-polarised): from 44 s (bands at 38 k-points) to 1.8 min (bands at 320 k-points) on 16 vCPUs (AMD EPYC), summing to 7.1 min.", "BoltzTraP2, band interpolation and Boltzmann transport (18 atoms, 10 bands, 506 irreducible k-points): 5 s on 4 vCPUs (Intel Xeon).", "Together these used 1.9 vCPU-hours."]}}